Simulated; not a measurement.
{"formula": "SrAu4Zn", "space_group": "C2/m", "property": "Mössbauer parameters", "of": {"nucleus": "197Au"}, "method": {"name": "r²SCAN", "program": "dft", "known_error": "Those of linear gold(I) were 11 to 38% too small, and those of square-planar gold(III) up to 1.9 mm/s off, most of all where the measured one is near zero."}, "notes": ["Spin–orbit coupling is left out, which can move the gradients at and beside Au. In our tests it moved some heavy elements' by next to nothing, and Bi's in Bi₂Se₃ by over half.", "Where the asymmetry is near 1, the signs and Vzz's axis say little.", "The line was fitted to shifts from −1.47 to +2.45 mm/s, so one outside that range may be further off."], "structure": {"cell": {"a": 10.39, "b": 7.192, "c": 7.179, "beta": 108.8}, "sites": [["Sr", "4i", 0.1751, 0, 0.7836], ["Au", "4g", 0, 0.3028, 0], ["Au", "4i", 0.1548, 0, 0.2129], ["Au", "8j", 0.1148, 0.2957, 0.4371], ["Zn", "4i", 0.4049, 0, 0.2473]], "relaxed_in": "r²SCAN", "starting_structure": "a calculated one from the Alexandria database"}, "values": {"sites": {"Au1": {"isomer_shift_mm_per_s": null, "quadrupole_splitting_mm_per_s": 1.91, "Vzz_1e21_V_per_m2": 17.5, "asymmetry": 0.41, "Vzz_axis": "at 50° to its shortest bond (to Zn)"}, "Au2": {"isomer_shift_mm_per_s": null, "quadrupole_splitting_mm_per_s": -1.43, "Vzz_1e21_V_per_m2": -11.9, "asymmetry": 0.93, "Vzz_axis": "along b"}, "Au3": {"isomer_shift_mm_per_s": null, "quadrupole_splitting_mm_per_s": 2.22, "Vzz_1e21_V_per_m2": 19.8, "asymmetry": 0.62, "Vzz_axis": "at 60° to its shortest bond (to Zn)"}}}, "ground_state": {"method": "r²SCAN", "program": "dft", "energy_above_hull_meV_per_atom": 52, "magnetic_order": "none"}, "notes_on_the_results": {"notes": ["The parameters are for atoms at rest. Velocities are for the γ ray of 77.3 keV. The splitting has the sign of eQVzz, for the ground level's tabulated quadrupole moment Q of +547 mb (Stone, IAEA, INDC(NDS)-0833, 2021). A site's number counts its element's sites in the structure's order.", "At Au1 the isomer shift comes out as +2.52 mm/s.", "At Au2 the isomer shift comes out as +2.46 mm/s.", "At Au3 the isomer shift comes out as +3.11 mm/s.", "By Löwdin's projections in the DFT code, Au1's d orbitals hold 9.76 electrons, and dxy + dx²−y² − (dxz + dyz)/2 − dz² is 0.00, with z along the axis of Vzz; Au2's d orbitals hold 9.75 electrons, and dxy + dx²−y² − (dxz + dyz)/2 − dz² is 0.00, with z along the axis of Vzz; Au3's d orbitals hold 9.76 electrons, and dxy + dx²−y² − (dxz + dyz)/2 − dz² is −0.01, with z along the axis of Vzz. These counts move charge from anions to cations, so they compare only between sites with like neighbours, and to about 0.03 electron. A positive imbalance makes Vzz more positive, but uneven p orbitals, which aren't counted, often outweigh it.", "The isomer shift is against a source in Pt, from the density at the nucleus by a straight line that is fitted to the measured shifts of 12 sites. It misses those by nearly a fifth of their range, so the shift isn't given as a value."]}, "run_times": {"this_property": ["r²SCAN single point with electric field gradients (12 atoms, 800 k-points): 64 s on 16 vCPUs (Intel Xeon).", "r²SCAN single point with electric field gradients on a coarser k-mesh as a check (12 atoms, 384 k-points): 51 s on 4 vCPUs (Intel Xeon).", "r²SCAN single point (12 atoms, 384 k-points): 31 s on 16 vCPUs (Intel Xeon).", "Together these used 29 vCPU-minutes."]}}